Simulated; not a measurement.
{"material": "amorphous La₀.₇Er₀.₃O₁.₅ on Si", "family": "amorphous insulators on silicon, germanium and other cubic channels", "design": {"channel": "Si", "host": "La", "guest": "Er", "share": 0.3, "nitrogen": 0}, "what": "one cell of amorphous La₀.₇Er₀.₃O₁.₅", "formula": "Er11La25O54", "method": "Quenched from the melt with the learned potential PET-MAD, which also gave the vibrations, and relaxed with its cell in r²SCAN (our DFT code). The gap with vibrations is from one snapshot, so its difference from the gap at rest is noisy. A gap is at Γ. It passes over one filled level for every 20 anions, and up to as many empty ones that are spread over fewer than ten atoms. The optical permittivity is from r²SCAN in VASP.", "check_against_measurements": {"summary": "This method failed its check, against internal photoemission from one group on 12 channels and photoemission from seven groups on silicon. Between channels, a change in the insulator's conduction edge over the channel's valence edge was 0.68 eV off (root mean square), where 0.5 was allowed and predicting no change gives 0.70. A change of insulator was 0.69 eV off for electrons, against 0.64, and 0.87 for holes, against 0.92. Without silica, both were about twice as far off as predicting no change. Against internal photoemission, the conduction edges of insulators other than silica lay 0.5 eV too low on silicon, on average, and 0.5 eV too high on germanium. Barriers for holes were 0.7 eV too high on average, and Al₂O₃'s and HfO₂'s on silicon 0.9 to 2.3 eV too high. Nine of the alloy channels weren't compared, SiGe among them. The channel's gap, which the barrier for electrons subtracts, is unchecked, as are the density, the permittivity and the bonds.", "properties": {}}, "known_limit": "Where our DFT code holds a lanthanide's 4f shell in the core, it uses pslibrary's PAW files with an added f projector. That projector was set by agreement with VASP, so a repeat in VASP isn't wholly independent.", "caveats": ["The learned potential treated Er as Y. DFT has Er with its 4f shell in the core, so the edges leave out any 4f levels.", "By our own rule, a cell is partly crystallised if its cations' strongest Bragg peak is over half a perfect crystal's. Glassy ones have 0.15 to 0.4 of it, and some lie between.", "The hybrid's gaps of these glasses can miss those of real films by about 2 eV either way. Silica's is 9.9 eV against a measured 8.9 (Afanas'ev and Stesmans, 2000)."], "quench_ps": 14.1, "partly_crystallised": true, "density_g_cm3": 6.777, "optical_permittivity_zz": 4.005, "gap_ev": {"r2scan": 3.746, "hse06": 4.767, "dielectric_dependent_pbe0": 5.499, "dielectric_dependent_pbe0_with_vibrations": 5.396}, "cations": {"Er": {"anions_around": 5.636, "median_bond_angstrom": 2.246}, "La": {"anions_around": 5.96, "median_bond_angstrom": 2.432}}, "largest_force_left_ev_angstrom": 0.059, "structure_from_learned_potential": {"lattice_angstrom": [[11.527, 0.0, 0.0], [0.0, 11.527, 0.0], [0.0, 0.0, 11.527]], "sites_fractional": [["La", 0.713, 0.4439, 0.8764], ["La", 0.6834, 0.9932, 0.9028], ["O", 0.8161, 0.0127, 0.5307], ["O", 0.2007, 0.8331, 0.5122], ["La", 0.673, 0.4421, 0.5549], ["O", 0.8679, 0.096, 0.8592], ["La", 0.0057, 0.9416, 0.8164], ["O", 0.3477, 0.8581, 0.0113], ["Er", 0.1947, 0.7281, 0.3326], ["La", 0.4883, 0.2027, 0.05], ["O", 0.6422, 0.8268, 0.9969], ["O", 0.9824, 0.8166, 0.6574], ["Er", 0.8424, 0.2073, 0.0239], ["La", 0.5079, 0.1992, 0.3601], ["O", 0.5252, 0.3306, 0.2029], ["O", 0.2736, 0.5711, 0.6828], ["O", 0.1874, 0.8116, 0.8084], ["Er", 0.2987, 0.4625, 0.8623], ["O", 0.9956, 0.8382, 0.9997], ["O", 0.9067, 0.37, 0.9425], ["La", 0.1889, 0.2058, 0.3415], ["O", 0.527, 0.0571, 0.1919], ["O", 0.5591, 0.9229, 0.4516], ["O", 0.7054, 0.1665, 0.3479], ["O", 0.1612, 0.8569, 0.2007], ["O", 0.0129, 0.0997, 0.3492], ["O", 0.1546, 0.3278, 0.8084], ["O", 0.5217, 0.3001, 0.535], ["La", 0.4779, 0.6504, 0.7259], ["O", 0.3429, 0.0739, 0.6595], ["Er", 0.0133, 0.4727, 0.8311], ["La", 0.6992, 0.9714, 0.2752], ["La", 0.3505, 0.4543, 0.1933], ["La", 0.813, 0.7231, 0.0218], ["O", 0.1314, 0.5386, 0.9549], ["Er", 0.8779, 0.2389, 0.3389], ["O", 0.3349, 0.0677, 0.3878], ["O", 0.2771, 0.1443, 0.1534], ["O", 0.8678, 0.3322, 0.508], ["La", 0.6778, 0.4663, 0.1964], ["O", 0.3978, 0.6163, 0.9187], ["La", 0.551, 0.703, 0.3887], ["La", 0.0344, 0.446, 0.4998], ["O", 0.6599, 0.0685, 0.7089], ["O", 0.0457, 0.3616, 0.3129], ["O", 0.8992, 0.8791, 0.3104], ["La", 0.5167, 0.2049, 0.7239], ["Er", 0.676, 0.9105, 0.6019], ["O", 0.6588, 0.5752, 0.0253], ["O", 0.7701, 0.8501, 0.7813], ["O", 0.3331, 0.3476, 0.0131], ["O", 0.4751, 0.0724, 0.8888], ["O", 0.7119, 0.5361, 0.3783], ["O", 0.8788, 0.594, 0.172], ["O", 0.837, 0.3353, 0.1794], ["Er", 0.8354, 0.6904, 0.6999], ["O", 0.0298, 0.0777, 0.6468], ["O", 0.432, 0.3905, 0.7487], ["Er", 0.3408, 0.9455, 0.8261], ["Er", 0.142, 0.7118, 0.6481], ["La", 0.9956, 0.9768, 0.1629], ["Er", 0.3716, 0.9305, 0.516], ["O", 0.1981, 0.5956, 0.1929], ["O", 0.1753, 0.3011, 0.5405], ["O", 0.4935, 0.5838, 0.2259], ["O", 0.4951, 0.5681, 0.5375], ["O", 0.8672, 0.6006, 0.872], ["O", 0.4555, 0.8461, 0.6851], ["La", 0.8525, 0.6884, 0.3569], ["O", 0.6607, 0.2568, 0.9654], ["La", 0.007, 0.4557, 0.1387], ["O", 0.7033, 0.3178, 0.7135], ["La", 0.3543, 0.4223, 0.5527], ["O", 0.8003, 0.0296, 0.1027], ["O", 0.3733, 0.8006, 0.3408], ["O", 0.744, 0.7397, 0.5317], ["O", 0.3368, 0.3484, 0.3593], ["La", 0.5043, 0.7117, 0.0634], ["La", 0.1747, 0.2086, 0.9904], ["La", 0.3487, 0.9587, 0.1999], ["La", 0.1799, 0.7354, 0.0096], ["O", 0.0517, 0.6395, 0.4294], ["Er", 0.1819, 0.1756, 0.6867], ["O", 0.0181, 0.1742, 0.0988], ["O", 0.6721, 0.5713, 0.7187], ["O", 0.1836, 0.0629, 0.8558], ["O", 0.68, 0.7644, 0.2466], ["La", 0.8341, 0.1688, 0.6633], ["O", 0.9946, 0.5643, 0.6647], ["La", 0.9958, 0.9455, 0.4897]]}, "structure_after_r2scan": {"lattice_angstrom": [[11.501, -0.059, -0.446], [-0.059, 11.42, -0.051], [-0.446, -0.051, 11.541]], "sites_fractional": [["La", 0.7173, 0.4495, 0.8828], ["La", 0.6964, 0.9935, 0.9003], ["O", 0.8138, 0.0153, 0.5111], ["O", 0.1896, 0.8412, 0.5111], ["La", 0.6752, 0.4425, 0.5558], ["O", 0.884, 0.1069, 0.8753], ["La", 0.0088, 0.9436, 0.8097], ["O", 0.3514, 0.845, 0.0089], ["Er", 0.1805, 0.7316, 0.3352], ["La", 0.4822, 0.1948, 0.0419], ["O", 0.6535, 0.8218, 0.9849], ["O", 0.9768, 0.8161, 0.6426], ["Er", 0.8453, 0.2157, 0.0367], ["La", 0.499, 0.2016, 0.3518], ["O", 0.5116, 0.3319, 0.1942], ["O", 0.2693, 0.5624, 0.6683], ["O", 0.1799, 0.8121, 0.8063], ["Er", 0.2923, 0.4547, 0.8393], ["O", 0.9957, 0.8498, 0.9969], ["O", 0.9158, 0.3757, 0.9593], ["La", 0.1786, 0.206, 0.3247], ["O", 0.5307, 0.0544, 0.1944], ["O", 0.5517, 0.9212, 0.4586], ["O", 0.697, 0.1874, 0.3519], ["O", 0.1657, 0.8567, 0.1945], ["O", 0.9976, 0.1067, 0.3482], ["O", 0.1234, 0.3379, 0.7895], ["O", 0.5169, 0.3008, 0.5333], ["La", 0.4793, 0.6533, 0.7087], ["O", 0.3402, 0.0634, 0.6585], ["Er", 0.0108, 0.4817, 0.8448], ["La", 0.71, 0.9839, 0.2852], ["La", 0.3431, 0.4602, 0.1718], ["La", 0.823, 0.7263, 0.0415], ["O", 0.1578, 0.5417, 0.9457], ["Er", 0.8743, 0.2484, 0.3547], ["O", 0.3275, 0.0647, 0.3824], ["O", 0.2793, 0.1327, 0.1379], ["O", 0.8707, 0.3326, 0.5278], ["La", 0.6741, 0.4588, 0.1979], ["O", 0.4352, 0.5787, 0.888], ["La", 0.5491, 0.7048, 0.3845], ["La", 0.0464, 0.4375, 0.5316], ["O", 0.6689, 0.0661, 0.7022], ["O", 0.0326, 0.3674, 0.339], ["O", 0.9328, 0.8636, 0.3101], ["La", 0.5156, 0.1918, 0.7153], ["Er", 0.6918, 0.915, 0.5928], ["O", 0.6736, 0.575, 0.0333], ["O", 0.787, 0.8616, 0.7749], ["O", 0.3262, 0.3406, 0.9946], ["O", 0.4898, 0.0592, 0.8822], ["O", 0.7116, 0.5332, 0.3804], ["O", 0.8824, 0.5983, 0.1954], ["O", 0.8339, 0.334, 0.1894], ["Er", 0.8356, 0.6931, 0.7091], ["O", 0.0318, 0.0904, 0.6543], ["O", 0.3588, 0.321, 0.7257], ["Er", 0.3386, 0.9427, 0.8215], ["Er", 0.1346, 0.7118, 0.6384], ["La", 0.0012, 0.982, 0.1657], ["Er", 0.3659, 0.9279, 0.5157], ["O", 0.1829, 0.593, 0.2006], ["O", 0.1831, 0.2812, 0.5263], ["O", 0.4899, 0.5931, 0.2066], ["O", 0.495, 0.5631, 0.5277], ["O", 0.8748, 0.6109, 0.8859], ["O", 0.4316, 0.8409, 0.6877], ["La", 0.8569, 0.6879, 0.3785], ["O", 0.6619, 0.2633, 0.9758], ["La", 0.0065, 0.4567, 0.1639], ["O", 0.7028, 0.3187, 0.7205], ["La", 0.3492, 0.4153, 0.5344], ["O", 0.8047, 0.037, 0.1111], ["O", 0.3587, 0.7909, 0.358], ["O", 0.7351, 0.7341, 0.5396], ["O", 0.3237, 0.3538, 0.3371], ["La", 0.5117, 0.705, 0.0387], ["La", 0.1584, 0.2141, 0.9817], ["La", 0.3527, 0.9512, 0.2037], ["La", 0.1724, 0.7418, 0.0087], ["O", 0.0668, 0.6291, 0.4517], ["Er", 0.1992, 0.1871, 0.6888], ["O", 0.0305, 0.1973, 0.1214], ["O", 0.677, 0.5727, 0.7214], ["O", 0.1964, 0.0685, 0.8544], ["O", 0.6858, 0.7797, 0.2629], ["La", 0.8404, 0.1767, 0.6728], ["O", 0.9874, 0.5716, 0.6785], ["La", 0.0079, 0.9605, 0.4935]]}, "run_times": ["r²SCAN and HSE06 on the channel's crystal in our DFT code (8 atoms): 26 s on 16 vCPUs (Intel Xeon).", "melt, quench and vibrations of the glass with PET-MAD, 6 runs (90 atoms): 1,551 to 2,397 s each on 4 vCPUs (AMD EPYC).", "r²SCAN relaxation of the glass in our DFT code, 6 runs (90 atoms): 178 to 2,079 s each on 16 vCPUs (AMD EPYC, Intel Xeon).", "levels of the glass in our DFT code, once with HSE06 and twice with dielectric-dependent PBE0, 6 runs (90 atoms): 244 to 489 s each on 16 vCPUs (AMD EPYC, Intel Xeon).", "melt and quench of the insulator on the channel with PET-MAD, 10 runs (204 atoms): 689 to 1,057 s each on 16 vCPUs (AMD EPYC, Intel Xeon).", "r²SCAN relaxation of the stack in our DFT code, 10 runs (204 atoms): 182 to 595 s each on 16 vCPUs (AMD EPYC, Intel Xeon)."]}